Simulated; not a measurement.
{"formula": "CrFeSb4", "space_group": "P2/m", "property": "Bader charges", "method": {"name": "r²SCAN, with Bader's analysis of the density", "program": "our DFT code", "known_error": "In our tests on over 100 crystals, our DFT code's and VASP's mean charges of an element differed by 0.01 e in the median, and by about 0.3 e at most, in perchlorates, where our DFT code's match a calculation with all the electrons."}, "notes": ["Sites are numbered by element in the order of the structure's list, and are given only where an element's atoms differ by 0.05 e or more.", "A Bader charge is not an oxidation state: in a salt it's usually smaller, and in an alloy it also counts how the atoms share the space.", "Our own script averages the atoms' charges, and gives any maximum of the density on a bond between two like atoms of a non-metal or metalloid to those atoms.", "Electrons between the atoms, as in an electride, count as an atom's unless the density has a maximum there.", "The values leave out spin–orbit coupling.", "The remaining notes are on the crystal's structure and ground state.", "r²SCAN puts the magnetic metals Cr, Fe and Co too low in energy beside many of their compounds, so one that has been made can seem unstable, most of all where that element is among its competing phases.", "A non-collinear magnetic order, of which none was calculated, may be lower.", "r²SCAN can give a metal moments that are too large, or that the real one lacks, and can choose the wrong order."], "caution": "The crystal's structure or ground state is in some doubt; see the notes after the results.", "structure": {"cell": {"a": 5.953, "b": 3.28, "c": 6.76, "beta": 90.03}, "sites": [["Cr", "1a", 0, 0, 0], ["Fe", "1h", 0.5, 0.5, 0.5], ["Sb", "2m", 0.1933, 0, 0.3689], ["Sb", "2n", 0.3269, 0.5, 0.8512]], "relaxed_in": "r²SCAN", "starting_structure": "a calculated one from the Materials Project"}, "values": {"mean_charges_e": {"Cr": 0.71, "Fe": 0.12, "Sb": -0.21}, "charges_of_unlike_sites_e": {"Sb1": -0.16, "Sb2": -0.25}, "mean_basin_volumes_Å3": {"Cr": 13.2, "Fe": 13.2, "Sb": 26.4}}, "ground_state": {"method": "r²SCAN", "program": "our DFT code", "energy_above_hull_meV_per_atom": 70, "magnetic_order": "antiferromagnetic"}, "notes_on_the_results": {"notes": ["The remaining notes are on the crystal's structure and ground state.", "In its magnetic order, a distortion strains the crystal by up to 0.3% and shifts atoms by up to 0.01 Å, which is averaged out in the structure that is given."]}, "run_times": {"this_property": ["Our DFT code, r²SCAN single point with Bader charges (12 atoms, 360 k-points, spin-polarised): 1.9 min on 16 vCPUs (Intel Xeon)."]}}